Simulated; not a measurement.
{"property": "capture of carriers at a defect's level", "host": "bixbyite In₂O₃", "formula": "In2O3", "space_group": "Ia-3", "defect": "Se on a site of O", "symbol": "Se_O", "level": "(+4/+3)", "series": ["Capture at the levels of Se_O in bixbyite In₂O₃", "Capture at the (+4/+3) level of Se_O in bixbyite In₂O₃, alone and with a neighbouring defect", "Capture at the (+4/+3) level of defects on a site of O in bixbyite In₂O₃", "Capture at the (+4/+3) level of Se on an anion's site, in several hosts"], "method": "Every value is calculated by DFT, and not measured, in our plane-wave PAW DFT code. Each is under its method's name: the screened hybrid HSE06; DD-r²SCAN, which is r²SCAN with a share of 1/ε∞ = 0.232 of unscreened exact exchange; the middle-range hybrid HISS; or plain r²SCAN, whose gap is too narrow. The cell has 160 sites, on r²SCAN's lattice, with one mean-value k-point and smooth cutoffs centred on 510 eV (HSE06 and HISS) and 540 eV (DD-r²SCAN and r²SCAN). Each charge's start came from a search of many sites, shapes and spins in r²SCAN and HSE06. HSE06 relaxed those starts. To find two states that a downhill path joins, one charge's structure is then given the other charge and relaxed. Each method relaxed both states at those spins, and followed each along the line through the minima, with closed shells kept unpolarised. Lower electronic states were searched for at both minima's structures, and not at the other points. The points take a looser SCF tolerance than the default, which moved a test's energy by under 0.2 meV. Where the carrier leaves its orbital on the defect, the difference of the two curves is extended as a straight line. Levels have Kumagai and Oba's correction (Phys. Rev. B 89, 195205), and count from that method's own band edges. The ions beyond the cell are added, as a second vibration that a point charge displaces, to the relaxation energies, Huang–Rhys factors, light, barriers and cross-sections. Cross-sections follow Alkauskas, Yan and Van de Walle (Phys. Rev. B 90, 075202), on each method's anharmonic curves. All take HSE06's electron–phonon coupling with the bands within 26 meV of the edge, uncorrected for the cell's charge, and a point charge's Sommerfeld factor at HSE06's harmonic mean mass. That analysis is by our own code. There is no spin–orbit coupling, dispersion term, vibrational entropy or narrowing of the gap by vibrations.", "lab_check": {"result": "This kind missed most of the marks that were set before it was compared with measurements. Only its levels passed. The figures are HSE06's, mostly for Si, Ge and GaN, and no gate oxide or silicon nitride was checked.", "levels": "Passed in HSE06 and DD-r²SCAN, and missed in the other two. 55 of 57 were found, and missed by 0.13 eV on average (10% of the gap), and by up to 0.67. DD-r²SCAN's missed by 0.13, HISS's by 0.18 and r²SCAN's by 0.28. Differences within a host missed by 0.14 eV, which is 90% of their mean size, though those over 0.2 eV had the right sign in 93% of pairs. The only three in oxides (Ga₂O₃ and ZnO) were all about 0.4 eV too shallow (34 to 71% of their depth). HSE06's gaps of GaN and AlN are 8% too narrow, and the other hybrids' 5 to 16% too wide. Oxides' gaps may be further off.", "relaxation_energies": "Missed. 20 were too large by 0.17 eV on average (53% of the measured mean), as an offset and not a factor, and the other hybrids' were larger still. In GaN about 0.07 eV of that comes from how the measured ones are defined. Changes within a host were good to 28%, and those over 0.1 eV had the right sign in 96% of pairs. Ten phonon energies were 37% too low, largely as they leave out the ions beyond the cell.", "light": "Missed. All 16 energies were too low, by 0.45 eV on average (17%; DD-r²SCAN's missed by 12% and HISS's by 11%) and by up to 1.3 in ZnO, though changes over 0.2 eV within a host all had the right sign. Ten widths in GaN were within 11% on average, but their order was unreliable.", "cross_sections": "Missed badly. 30 of 44 got a value. The 16 that release under three times their relaxation energy were off by a median factor of 10, and by up to 10⁵. The other 14 were off by a median factor of about 6,000, and by up to 10¹⁰ or more, nearly all too low, as were all 7 at attractive centres.", "barriers": "Missed. The cross-sections' own had a value for only 11, which missed by 0.02 eV on average, or as much as their size. Of the 16 classical barriers on the curves, 8 were under 0.1 eV, and the rest were 0.12 to 2.3 eV. So a high barrier or a small cross-section here doesn't show that the real capture is slow."}, "known_error": "A random sample, of 69 levels of 25 defects, was repeated in HSE06 in a cell about twice as large, at one k-point. In gaps over 2 eV the levels moved by 0.3% of the gap on average, the relaxation energies by 1.5% of their mean and the barriers by 5% of theirs. In narrower gaps those were 1.3%, 7% and 27%, the last mostly in a few cases. Cross-sections typically moved under twofold, but at worst by over 10⁵ (in Ge). By the later, fuller set of those repeats, about one in nine distances between the minima, and one in seven Huang–Rhys factors, moved by 10% or more. Searching 26 crossings in all coordinates changed their barriers by about 20% of their mean, and lowered 5 by over 0.1 eV. In a small cell, VASP's HSE06 repeated 172 sums of the two relaxation energies to 0.3% of their mean in the wider gaps, and to 0.5% in the narrower. In one more it ended in another electronic state, and was 55% higher. A barrier that rests on an extended curve is rough. Searching 47 defects again, with three times the random moves, found a state that was over 0.1 eV lower at 5 of their 154 stable charges (3%), all in oxides.", "definitions": "Q is the mass-weighted distance along the straight line from the higher charge's minimum (x = 0) to the lower's (x = 1). A charge's relaxation energy is its energy at the other's structure above its own minimum. Its phonon energy is from the cell's curvature along Q about that minimum, and its Huang–Rhys factor counts the phonons in its relaxation. A barrier on the curves is the least classical energy at which the two states meet, with the carrier at its band's edge. Tunnelling or a crossing off the line can make a real activation energy far lower, and a repulsive centre's field adds to it. Marcus's is (released − λ)²/4λ, for the mean relaxation energy λ, where the two are within twofold. A capture is inverted if it releases more than the final charge's relaxation energy. Light's energies are vertical ones, between the level and that band's edge. They're given where they lie in the gap and both charges keep the carrier on the defect, and don't show that it glows. A width is at half height, for a Gaussian. It takes one vibration along the line for all those in the cell, and so is narrower than they would give wherever soft and stiff ones both take part. A cross-section is for direct capture by many phonons alone, into one final structure, and is the coefficient over √(3kT/m), with the density-of-states mass. It leaves out capture through excited or hydrogen-like states, other vibrations, Auger capture and light, so a real one can be far larger. The carrier is taken to be in its band, though many oxides trap holes by themselves. A host's atom between the sites, with an empty site beside it, has sometimes just swung aside by about 1 Å, with its bonds whole. A small v is a vacancy.", "notes_with_values_in_HSE06_unless_they_name_another_method": ["In this host HSE06 traps a hole with no defect, about 0.12 eV from its band's edge. So a defect binds one only by as much as its level is deeper than that.", "Some of these results are doubtful; see the notes after them."], "band_gap_eV": {"HSE06": 2.6, "DD-r²SCAN": 3.52, "HISS": 3.55, "r²SCAN": 1.67}, "level_above_valence_band_eV": {"HSE06": 2.01, "DD-r²SCAN": 2.41, "HISS": 2.6, "r²SCAN": 1.09}, "distance_between_the_minima_u½Å": {"HSE06": 5.35, "DD-r²SCAN": 5.26, "HISS": 5.76, "r²SCAN": 4.94}, "longest_move_of_an_atom_Å": {"HSE06": 0.39, "DD-r²SCAN": 0.39, "HISS": 0.41, "r²SCAN": 0.38}, "part_of_each_relaxation_energy_from_ions_beyond_the_cell_eV": 0.22, "states": [{"charge": 4, "net_spin_μB": 0, "structure_in_HSE06": "One In lies between the sites, with 6 O at 2.10 to 2.72 Å and 1 Se at 2.64 Å. One Se lies between the sites, with 2 O at 1.75 to 1.76 Å and 2 In at 2.64 to 3.03 Å. A 6-fold site of In is empty, 1.58 Å from the In and 1.07 Å from the Se. A 4-fold site of O is empty, 3.18 Å from the In and 1.79 Å from the Se. The two empty sites are 2.18 Å apart. Those two atoms are 2.64 Å apart.", "relaxation_energy_eV": {"HSE06": 2.03, "DD-r²SCAN": 2.18, "HISS": 2.42, "r²SCAN": 1.66}, "phonon_energy_meV": {"HSE06": 32, "DD-r²SCAN": 35, "HISS": 35, "r²SCAN": 32}, "Huang_Rhys_factor": {"HSE06": 59.0, "DD-r²SCAN": 59.0, "HISS": 66.0, "r²SCAN": 48.0}}, {"charge": 3, "net_spin_μB": 1, "structure_in_HSE06": "One In lies between the sites, with 3 O at 2.04 to 2.07 Å and 1 Se at 2.57 Å. One Se lies between the sites, with 2 O at 1.80 to 2.29 Å and 4 In at 2.57 to 3.12 Å. A 6-fold site of In is empty, 1.27 Å from the In and 1.32 Å from the Se. A 4-fold site of O is empty, 2.96 Å from the In and 1.79 Å from the Se. The two empty sites are 2.18 Å apart. Those two atoms are 2.57 Å apart.", "relaxation_is_a_rough_one_from_an_extended_curve_in": "HSE06, DD-r²SCAN, HISS and r²SCAN", "relaxation_energy_eV": {"HSE06": 1.69, "DD-r²SCAN": 1.85, "HISS": 1.97, "r²SCAN": 1.54}, "phonon_energy_meV": {"HSE06": 21, "DD-r²SCAN": 23, "HISS": 22, "r²SCAN": 22}, "Huang_Rhys_factor": {"HSE06": 72.0, "DD-r²SCAN": 75.0, "HISS": 83.0, "r²SCAN": 64.0}}], "electron_capture": {"reaction": "Se_O(+4) + e⁻ → Se_O(+3)", "centre": "attractive", "energy_released_eV": {"HSE06": 0.6, "DD-r²SCAN": 1.11, "HISS": 0.94, "r²SCAN": 0.58}, "barrier_rests_on_an_extended_curve_in": "HSE06, DD-r²SCAN, HISS and r²SCAN", "Marcus's_barrier_eV": {"HSE06": 0.22, "DD-r²SCAN": 0.1, "HISS": 0.18, "r²SCAN": 0.16}, "absorbed_light_that_frees_the_carrier_eV": {"DD-r²SCAN": 3.29, "HISS": 3.36}, "doubts_on_the_cross_section": "The coupling along the line is very weak, as it is where symmetry forbids it, so other vibrations, or a band just past the edge, may carry the capture. An attractive centre often captures much faster through its hydrogen-like states.", "direct_multiphonon_cross_section_at_300_K_cm²": {"HSE06": 3.8e-19, "DD-r²SCAN": 6.9e-17, "HISS": 2.6e-18, "r²SCAN": 1.8e-18}, "its_range_among_the_hybrids_in_decades": 2.3, "in_HSE06": {"coupling_eV_per_u½Å": 0.0021, "coupling_taken_at": "Se_O(+3)", "Sommerfeld_factor_at_300_K": 29.0, "coefficient_at_300_K_cm³_per_s": 9.5e-12, "cross_section_cm²": {"150 K": 1.5e-21, "450 K": 3.3e-18}, "its_activation_energy_near_300_K_eV": 0.17}}, "hole_capture": {"reaction": "Se_O(+3) + h⁺ → Se_O(+4)", "centre": "repulsive", "energy_released_eV": {"HSE06": 2.01, "DD-r²SCAN": 2.41, "HISS": 2.6, "r²SCAN": 1.09}, "barrier_on_the_curves_eV": {"HSE06": 0.0, "DD-r²SCAN": 0.01, "HISS": 0.01, "r²SCAN": 0.08}, "Marcus's_barrier_eV": {"HSE06": 0.0, "DD-r²SCAN": 0.02, "HISS": 0.02, "r²SCAN": 0.04}, "emitted_light_eV": {"DD-r²SCAN": 0.23, "HISS": 0.18}, "no_cross_section": "No usable electron–phonon coupling was obtained."}, "agreement_between_methods": {"the_level_lies": {"in the gap's upper half": "HSE06, DD-r²SCAN, HISS and r²SCAN"}, "the_lower_barrier_on_the_curves_is": {"the hole's": "HSE06, DD-r²SCAN, HISS and r²SCAN"}, "the_electron's_capture_is": {"not inverted": "HSE06, DD-r²SCAN, HISS and r²SCAN"}, "the_hole's_capture_is": {"not inverted": "HSE06 and r²SCAN", "inverted": "DD-r²SCAN and HISS"}, "range_of_λ_among_the_hybrids_as_percent_of_its_mean": 16}, "atoms_in_HSE06": {"orbital_that_takes_the_carrier": "By Löwdin's projections at x = 0.5 and one k-point, which can make like atoms differ, it has 37% on Se1 (mostly p), 23% on O2 (mostly p) and 8% on O1 (mostly p), and 2% on the half of the atoms that is furthest from the defect.", "bonds_and_near_distances_that_change_most_Å_from_+4_to_+3": ["O2–Se1 1.759 → 2.293", "In1–O6 2.332 → 2.808", "O1–In7 2.661 → 2.346", "In6–O2 2.506 → 2.211", "In5–O2 2.472 → 2.210", "In8–O6 2.583 → 2.357"], "columns": "atom | place at x = 0, in Å from the defect's middle | move to x = 1, in Å | moments at x = 0 and 1, in μB | Bader charges likewise", "nearest_atoms": ["In1 | -1.16 -1.16 0.64 | 0.17 0.14 -0.21 | 0.00 0.01 | 1.85 1.80", "Se1 | 0.35 0.40 -0.87 | 0.02 0.26 -0.10 | 0.00 0.38 | 1.00 0.37", "O1 | -1.02 1.03 -1.76 | -0.17 0.25 0.12 | 0.00 0.09 | -1.18 -1.16", "O2 | 0.98 -0.98 -1.76 | 0.11 -0.36 -0.07 | 0.00 0.32 | -1.17 -1.14", "O3 | -1.78 -1.73 -1.29 | -0.03 0.04 -0.04 | 0.00 0.00 | -1.28 -1.28", "O4 | 0.78 -1.81 1.12 | -0.03 0.00 0.01 | 0.00 0.00 | -1.29 -1.28", "O5 | -1.79 0.79 1.14 | 0.01 -0.06 0.05 | 0.00 0.01 | -1.29 -1.28", "In2 | 2.29 2.69 -0.49 | 0.00 0.02 0.02 | 0.00 0.03 | 1.90 1.89", "O6 | -1.57 -1.26 2.93 | -0.06 -0.02 0.22 | 0.00 0.00 | -1.32 -1.32", "In3 | -0.45 2.30 1.92 | 0.03 -0.01 -0.02 | 0.00 0.02 | 1.93 1.93", "O7 | 1.03 3.54 1.01 | 0.00 0.06 0.01 | 0.00 0.03 | -1.29 -1.29", "O8 | 0.69 1.01 3.11 | 0.01 0.01 0.01 | 0.00 0.01 | -1.30 -1.30", "In4 | 2.02 -0.53 2.41 | -0.01 0.01 -0.01 | 0.00 0.00 | 1.93 1.93", "O9 | -1.27 -3.78 0.95 | -0.01 -0.04 0.00 | 0.00 0.00 | -1.32 -1.32", "In5 | 2.28 -2.51 -0.32 | 0.00 -0.01 -0.06 | 0.00 0.01 | 1.98 1.99", "In6 | -0.40 -2.91 -2.58 | 0.08 0.03 0.00 | 0.00 0.01 | 1.98 1.98", "In7 | -3.00 1.97 -0.25 | 0.03 -0.02 -0.02 | 0.00 0.01 | 1.97 1.98", "In8 | -2.90 -2.54 4.74 | 0.02 0.03 -0.01 | 0.00 0.00 | 1.97 1.97"]}, "curves_in_HSE06": {"columns": "x | Q in u½Å | the cell's energy in eV above its own minimum, of Se_O(+4) | of Se_O(+3). Brackets mark a point that the curve leaves out, as one charge's electrons are changing their state there or before it, and a dash one that wasn't obtained.", "points": ["-0.67 | -3.58 | 2.644 | (2.901)", "-0.52 | -2.79 | 1.440 | (1.699)", "-0.37 | -1.97 | 0.634 | (0.893)", "-0.23 | -1.22 | 0.220 | (0.478)", "0.00 | 0.00 | 0.000 | (0.255)", "0.25 | 1.34 | 0.184 | (0.432)", "0.50 | 2.68 | 0.619 | 0.367", "0.75 | 4.01 | 1.184 | 0.095", "1.00 | 5.35 | 1.811 | 0.000", "1.31 | 6.99 | 2.607 | 0.148", "1.61 | 8.63 | (3.428) | 0.609", "1.92 | 10.28 | (4.351) | 1.413", "2.23 | 11.95 | – | 2.622"]}, "host_crystal": {"primitive_cell_Å": ["5.0785 5.0785 5.0785", "5.0785 -5.0785 -5.0785", "-5.0785 5.0785 -5.0785"], "supercell_matrix": [[-1, 1, 0], [-1, -1, -2], [-1, -2, -1]], "nearest_image_Å": 14.4, "means_over_directions_in_r²SCAN": {"optical_permittivity": 4.31, "static_permittivity": 10.5, "mean_longitudinal_optical_phonon_meV": 70}, "masses_of_one_band_and_valley_in_HSE06": {"electron": {"density_of_states": 0.22, "harmonic_mean": 0.22}, "hole": {"density_of_states": 5.0, "harmonic_mean": 4.4}}}, "notes_on_the_results": {"notes_with_values_in_HSE06_unless_they_name_another_method": ["In Se_O(+4), Se has left its site.", "In Se_O(+3), Se has left its site.", "Se_O(+3) is never the lowest charge (a negative U), by at least 0.91 eV: +4 and +2 are equal at 1.10 eV from the valence band's edge.", "When the lowest Se_O(+4) was given an electron, a carrier stayed spread over the cell as it relaxed."]}, "run_times": ["HSE06 relaxation and search for lower electronic states in our DFT code, 4 runs (160 atoms): 26 to 30 s each on one H100.", "HSE06 in our DFT code: both charges' relaxations, the points of both curves, and the searches for lower electronic states (160 atoms): 210 s on one H100.", "HSE06 relaxation of the perfect supercell, and band edges in the primitive cell, in our DFT code (160 atoms): 18 s on one H200.", "HSE06 electron–phonon couplings with the band edges in our DFT code (160 atoms): 174 s on one H100.", "DD-r²SCAN in our DFT code: both charges' relaxations, the points of both curves, and the searches for lower electronic states (160 atoms): 313 s on one H100.", "DD-r²SCAN relaxation of the perfect supercell, and band edges in the primitive cell, in our DFT code (160 atoms): 17 s on one H100.", "HISS in our DFT code: both charges' relaxations, the points of both curves, and the searches for lower electronic states (160 atoms): 294 s on one H100.", "HISS relaxation of the perfect supercell, and band edges in the primitive cell, in our DFT code (160 atoms): 38 s on one H200.", "r²SCAN in our DFT code: both charges' relaxations, the points of both curves, and the searches for lower electronic states (160 atoms): 1,122 s on 32 vCPUs (AMD EPYC 9755).", "r²SCAN relaxation of the perfect supercell, and band edges in the primitive cell, in our DFT code (160 atoms): 28 s on 32 vCPUs (AMD EPYC)."]}